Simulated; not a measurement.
{"formula": "RbNaCuBr4", "space_group": "P-1", "property": "band gap", "method": {"name": "HSE06, without phonons or spin–orbit coupling", "program": "dft", "known_error": "In our tests on 44 magnetic insulators of 3d metals, HSE06 missed the measured gap, mostly an edge of absorption, by 0.7 eV on average, and was usually too wide."}, "notes": ["Whether the gap is direct is judged in the zone of the magnetic cell, which is twice as large as the crystal's primitive cell and folds its bands.", "The remaining notes are on the crystal's structure and ground state.", "r²SCAN+rVV10 can choose the wrong magnetic order, or give one to a crystal that really has none."], "structure": {"cell": {"a": 6.841, "b": 7.015, "c": 9.117, "alpha": 72.18, "beta": 89.96, "gamma": 88.64}, "sites": [["Rb", "2i", 0.2488, 0.2529, 0.4397], ["Na", "2i", 0.2323, 0.254, 0.9347], ["Cu", "2i", 0.2562, 0.7842, 0.8259], ["Br", "2i", 0.0059, 0.9816, 0.2233], ["Br", "2i", 0.2447, 0.5618, 0.0825], ["Br", "2i", 0.2541, 0.5985, 0.639], ["Br", "2i", 0.4955, 0.9799, 0.2207]], "relaxed_in": "r²SCAN+rVV10", "starting_structure": "a calculated one from the Alexandria database"}, "values": {"band_gap_eV": 1.81, "gap_type": "indirect", "least_direct_gap_eV": 1.85, "sizes_of_the_largest_moments_within_atomic_spheres_μB": {"Cu": 0.57, "Br": 0.1}}, "ground_state": {"method": "r²SCAN+rVV10", "program": "dft", "energy_above_hull_meV_per_atom": 61, "band_gap_eV": 0.38, "magnetic_order": "antiferromagnetic"}, "notes_on_the_results": {"notes": ["The remaining notes are on the crystal's structure and ground state.", "The crystal's relaxation began in space group P2_1/m with 14 atoms in the primitive cell, and didn't keep that symmetry."]}, "run_times": {"this_property": ["HSE06 single point with band energies (28 atoms, 12 k-points, bands at 8 k-points, spin-polarised): 88 s on 32 vCPUs (Intel Xeon)."]}}